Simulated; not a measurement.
{"formula": "Ni3CdN", "space_group": "Pm-3m", "property": "surface energy and work function", "of": {"face": "(1 1 1)", "terminations": ["Ni3Cd, with N at 1.10 Å beneath it as cut", "N, with Ni3Cd at 1.10 Å beneath it as cut"]}, "method": {"name": "r²SCAN on a slab", "program": "dft", "known_error": "In our r²SCAN tests, work functions were 0.2 eV too low on average and up to 0.7 (37 faces of 16 crystals), and five elements' mean surface energies within 21% of measurement; compounds' are untested."}, "notes": ["The slab has no spin, so any moment that Ni would take up at the face is left out.", "The surface stress is rough: in our test on one face of a metal, it went from 0.8 to 1.9 N/m with the mesh and the thickness.", "The cut breaks 23.8 Ni–Cd (2.70 Å), 23.8 Ni–Ni (2.70 Å) and 11.9 Ni–N (1.91 Å) bonds per nm², for the two new faces together.", "The slab's two sides differ, so its energy and stress are their means, and any pair of numbers is in the order of the terminations.", "The slab is bare and stoichiometric. A learned potential (PET-OMat) chose its cut and starting positions, from which r²SCAN relaxed it, with its middle held. A reconstruction may have been missed, and no other thickness was tried."], "structure": {"cell": {"a": 3.817}, "sites": [["Ni", "3c", 0, 0.5, 0.5], ["Cd", "1a", 0, 0, 0], ["N", "1b", 0.5, 0.5, 0.5]], "relaxed_in": "r²SCAN", "starting_structure": "a measured one from the Crystallography Open Database", "slab": {"atoms": 30, "thickness_A": 13.2, "surface_cell": {"a": 5.4, "b": 5.4, "gamma": 60.0}}}, "values": {"mean_surface_energy_J_per_m2": 1.67, "work_function_eV": [4.97, 5.0], "mean_tensile_surface_stress_averaged_over_directions_N_per_m": 2.0, "outer_atoms_move_out_from_slab_middle_A": [{"Ni": -0.15, "Cd": 0.3}, {"N": -0.41}]}, "ground_state": {"method": "r²SCAN", "program": "dft", "energy_above_hull_meV_per_atom": 0, "magnetic_order": "none"}, "notes_on_the_results": {"notes": ["Another cut of this face gives 1.65 J/m²."]}, "run_times": {"this_property": ["The learned potential PET-OMat, first guess at the structure, which DFT may not use (5 atoms): 9 s on 4 vCPUs (AMD EPYC).", "The learned potential PET-OMat, screening and relaxations of candidate slabs, 3 runs (at most 112 atoms): from 36 s (1 face) to 2.0 min (7 faces) on 16 vCPUs, summing to 3.9 min.", "r²SCAN relaxation in a fixed cell (20 atoms, 100 k-points, cell with vacuum, 5 steps): 2.8 min on 4 vCPUs (AMD EPYC 7R43).", "r²SCAN single point, 3 runs: from 22 s (5 atoms, 3,825 k-points) to 2.2 min (20 atoms, 225 k-points, cell with vacuum) on 4 vCPUs (Intel Xeon), summing to 4.5 min.", "r²SCAN relaxation in a fixed cell, 4 runs (cell with vacuum): from 26 s (30 atoms, 49 k-points, 5 steps) to 2.1 min (60 atoms, 28 k-points, 8 steps) on 16 vCPUs (AMD EPYC), summing to 4.5 min.", "r²SCAN single point, 5 runs: from 28 s (30 atoms, 121 k-points, cell with vacuum) to 2.2 min (60 atoms, 88 k-points, cell with vacuum) on 16 vCPUs (AMD EPYC), summing to 5.4 min.", "r²SCAN single point, 2 runs (5 atoms): 47 s (3,630 k-points) and 50 s (4,125 k-points) on 4 vCPUs (AMD EPYC).", "Together these used 4.3 vCPU-hours.", "These runs were for 5 cuts of its faces together."]}}